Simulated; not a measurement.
{"formula": "Ti2InC", "space_group": "R3m", "property": "orbital make-up of the electronic states", "method": {"name": "r²SCAN, with Löwdin's projections of the states", "program": "our DFT code", "known_error": "In our tests on 61 crystals, our DFT code and VASP agreed within 0.05 eV on a centre and 1 point on a share nine times in ten, but another choice of orbitals often changes a share by 10 to 60% of itself, and typically moves a centre by 0.1 eV, or by 0.3 for an early metal's d and 0.7 for a metal's p."}, "notes": ["Our DFT code projects the states on free atoms' orbitals, made orthogonal by Löwdin's method, and our own script averages over energy, so counts and shares are approximate.", "A shell's centre is the mean energy of the middle 80% of its filled states, over all its element's atoms, and its marks are the means around their 10% and 90% points. Its count includes its share of the bonds, so a formally empty shell has one too.", "Energies are from the Fermi level, and states are counted down to −17 eV. A shell may have gaps between its marks, so its centre is a mean and needn't be a level. Weight in a distant band can pull a mark far out, and the centre too.", "Densities of states are of both spins, and are converged to about 5%, except beside narrow peaks and in dips. Those at the Fermi level are averaged over about 0.1 eV, so beside a steep edge they take in its tail.", "The rest of the states lies in shells that aren't named, such as most elements' outer s, or in no orbital, as between the atoms. Most metals' empty p shells aren't projected on, so their neighbours' counts and shares take in part of that weight.", "These states are calculated without spin–orbit coupling, which would split In 5p."], "caution": "The crystal's structure or ground state is in some doubt; see the notes after the results.", "values": {"filled_shells": {"Ti 3d": {"electrons_per_atom": 2.8, "centre_eV": -2.24, "lower_mark_eV": -6.3, "upper_mark_eV": -0.5}, "In 5s": {"electrons_per_atom": 1.2, "centre_eV": -5.47, "lower_mark_eV": -8.6, "upper_mark_eV": -1.8}, "In 5p": {"electrons_per_atom": 2.3, "centre_eV": -2.91, "lower_mark_eV": null, "upper_mark_eV": -0.8}, "C 2p": {"electrons_per_atom": 3.4, "centre_eV": -3.56, "lower_mark_eV": -4.8, "upper_mark_eV": -2.6}}, "states_at_the_fermi_level_per_eV_per_atom": 0.28, "mean_states_per_eV_per_atom_in_ranges_from_the_fermi_level": {"−1.5 to 0 eV": 0.6, "−0.3 to 0 eV": 0.3, "0 to 0.3 eV": 0.34, "0 to 1.5 eV": 0.54}, "shares_at_the_fermi_level_percent": {"Ti 3d": 82, "In 5p": 9, "In 5s": 3, "C 2p": 2, "the rest": 4}, "states_at_the_fermi_level_per_eV_per_atom_of_its_element": {"Ti 3d": 0.47, "In 5s": 0.033, "In 5p": 0.1, "C 2p": 0.022}}, "structure": {"cell": {"a": 3.126, "c": 21.318}, "sites": [["Ti", "3a", 0, 0, 0], ["Ti", "3a", 0, 0, 0.2289], ["In", "3a", 0, 0, 0.4479], ["C", "3a", 0, 0, 0.6155]], "relaxed_in": "r²SCAN", "starting_structure": "a calculated one from the Alexandria database"}, "ground_state": {"method": "r²SCAN", "program": "our DFT code", "energy_above_hull_meV_per_atom": 28, "magnetic_order": "none"}, "notes_on_the_results": {"notes": ["Part of In 5p lies far down, among the s bands, which pull its lower mark down to −7.2 eV, so that isn't given as a value.", "Within 1.5 eV of the Fermi level the density of states, per eV and atom and averaged over about 0.1 eV, is highest (0.92) at −0.85 eV. It stays above half of that from −1.68 to −0.43 eV, which reaches beyond those 1.5 eV. Within 1.5 eV of the Fermi level it is lowest (0.28) at −0.05 eV.", "The remaining notes are on the crystal's structure and ground state.", "The crystal lies 28 meV per atom above another structure of this formula, one from the Materials Project in space group P6_3/mmc."]}, "run_times": {"this_property": ["Our DFT code, r²SCAN single point with density of states (4 atoms, 13×13×13 k-mesh, 24×24×24 k-mesh for the density of states): 29 s on 16 vCPUs (Intel Xeon)."]}}